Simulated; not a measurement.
{"material": "amorphous SiO₂/largely crystalline HfO₂ with an oxide layer of Ra, at 3.6×10¹⁴ cations/cm²", "family": "thinner and thicker dipole layers between amorphous silica and largely crystalline hafnia", "design": {"dopant": "Ra", "codopant": null, "share": 50, "cations": 4}, "added_cations_1e14_per_cm2": {"Ra": 3.63}, "method": "Learned potentials made this structure. NEP89 quenched the two films, and PET-MAD relaxed them, and then, with every mass set to 25 u, melted the middle of the stack at 5000 K, held it at 3200 K for 4.5 ps, cooled it to 1400 K in 9 ps and then to 100 K, and relaxed it. r²SCAN at 500 eV (PAW, Γ point, dipole correction) then relaxed it for up to 12 steps, towards 0.12 eV/Å. Atoms tagged 0 stayed where the potentials put them, and those tagged 2 moved as one body. The undoped stacks' and crystalline oxides' values were calculated beforehand in the DFT code, with the same PAW files. A threshold shift is the vacuum step of a blank, which is the same stack with a layer of HfO₂, less this stack's. The blank's layer has as many cations as this one. What HSE06 adds to the blank is taken from a blank with eight. No cell was tested for whether bonds still join the silica to the hafnia.", "check_against_measurements": "At this dose the method failed its check. With La, Al and Y, mean shifts from the blank were 0.165 V off, where predicting no shift gives 0.166, though the three came out in the measured order. From the stack with no layer, which wasn't the check's zero, they were 0.05 V off. The measured values were interpolated or scaled from other doses, and the other elements and quantities are unchecked at this one. No measured shift was compared for Ra.", "limits": "There is no silicon channel, gate metal or fixed charge, and the layer was put at the interface by hand. The potentials have no explicit long-range electrostatics. PET-MAD's energies favour large dipoles more than r²SCAN's do, so it probably exaggerates differences between layers. The slab's free faces can set its gap. The melt's height is fixed by an assumed volume for each oxide, which the added thickness mostly repeats.", "note": "This is one small glass. Its step scatters from glass to glass by 0.6 to 1.2 V, depending on the layer, so only the mean of many is a prediction. A state's shares are as the DFT code divides it among the atoms, and another division would give other shares.", "zero_of_the_shifts": "The blank only adds HfO₂ to HfO₂, which should shift nothing, yet its vacuum step lies 0.21 ± 0.05 V from that of the stack with no layer, for an unknown cause. So the zero of these shifts is unsure by about that much, and those from the blank were mostly more negative than the measured ones.", "threshold_shift_of_all_cells_V": {"mean": -0.875, "standard_error": 0.082, "cells": 128, "mean_from_the_stack_with_no_layer": -0.662}, "r2SCAN": {"vacuum_step_hafnia_less_silica_eV": -1.853, "slab_gap_eV": 3.857, "highest_filled_state_shares": {"Si": 0.03, "O": 0.95, "Hf": 0.0, "Ra": 0.02}, "lowest_empty_state_shares": {"Si": 0.0, "O": 0.39, "Hf": 0.61, "Ra": 0.0}, "threshold_shift_V": -0.311, "largest_force_left_eV_per_angstrom": 0.116, "dopants": {"Ra": {"effective_coordination_number": 5.52, "oxygen_bond_angstrom": 2.756, "share_of_its_oxygens_on_Si": 0.55, "share_of_its_oxygens_on_Hf": 0.64}}, "Si_O_Si_bridges": 45, "oxygens_on_one_Si": 7, "O_O_bonds": 0}, "structure_from_the_learned_potentials": {"cell_angstrom": [10.5, 10.5, 28.0], "elements": "Si Si O O Si O Si O O O O O Si O O O Si O O O O Si O O Si O O O O O Si O O O O O O Si O O Si O O O Si O O O O O O Si O Si O O O Si O Si Si O Si Si Si Si Si O Si O Si O O O O Hf O Hf O O Hf O O Hf Hf Hf O Hf Hf O Hf O O O O O O O O Hf Hf O O O Hf Hf O Hf O O O O O Hf O O Hf Hf O O O Hf O O O O O Hf O O O Hf Hf O O O O Hf Hf Hf O O O O Ra Ra Ra O O O O Ra", "tags": "11101100101010010100111100111001100011101110011100100000011110100000011022212222111112112111122221212221221222112112221111211121112221221121212111111111", "positions_angstrom": [[9.264, 6.968, 11.343], [1.26, 5.052, 11.212], [9.321, 7.752, 9.927], [8.092, 8.083, 7.675], [0.247, 2.835, 9.045], [6.05, 7.882, 15.11], [3.524, 4.917, 7.701], [3.116, 3.634, 6.756], [0.344, 9.188, 14.116], [4.098, 6.416, 5.209], [4.294, 3.739, 11.615], [0.769, 2.7, 5.78], [9.488, 9.309, 13.296], [2.774, 8.664, 6.179], [2.64, 6.227, 7.342], [7.505, 1.428, 9.734], [5.498, 5.743, 5.841], [0.662, 4.15, 9.955], [1.29, 6.825, 5.253], [4.812, 10.078, 5.773], [4.304, 0.402, 12.736], [4.093, 4.874, 10.506], [0.162, 6.205, 11.43], [3.362, 1.384, 10.699], [6.309, 0.128, 5.967], [5.06, 5.32, 7.348], [8.251, 9.56, 14.374], [4.882, 9.785, 10.469], [3.541, 4.273, 9.141], [6.863, 2.955, 7.41], [2.055, 2.389, 6.736], [5.072, 1.729, 9.019], [6.281, 9.297, 12.835], [10.346, 6.828, 7.594], [1.585, 2.335, 8.294], [8.13, 5.674, 8.688], [9.436, 10.378, 12.048], [7.174, 2.381, 11.002], [5.936, 2.014, 11.967], [6.619, 6.899, 5.785], [9.85, 1.404, 11.657], [10.26, 1.698, 10.112], [5.496, 5.752, 10.254], [3.594, 10.123, 8.208], [2.75, 7.057, 5.948], [7.908, 6.047, 11.289], [7.074, 3.797, 10.253], [8.494, 2.324, 11.947], [6.418, 1.572, 5.208], [9.166, 7.465, 5.353], [0.387, 1.857, 12.763], [3.431, 10.082, 6.602], [10.021, 4.987, 5.843], [7.791, 7.989, 6.068], [2.642, 0.963, 6.238], [6.151, 4.342, 5.234], [6.517, 0.387, 7.552], [6.628, 9.28, 14.434], [9.097, 7.871, 12.643], [4.164, 0.468, 9.555], [4.184, 1.999, 12.054], [9.66, 3.036, 7.763], [7.121, 5.375, 10.026], [9.029, 7.041, 8.514], [10.364, 6.546, 5.983], [6.956, 3.012, 5.777], [6.589, 1.735, 8.438], [8.534, 3.008, 5.381], [9.867, 3.431, 6.188], [2.768, 5.746, 10.973], [4.809, 9.482, 12.093], [7.341, 9.453, 5.515], [6.012, 7.47, 22.786], [8.405, 9.219, 20.779], [3.205, 0.469, 22.733], [5.653, 3.967, 17.22], [5.683, 2.22, 20.975], [9.822, 0.466, 21.264], [6.012, 0.47, 22.786], [3.155, 9.221, 20.777], [8.366, 9.357, 18.665], [9.347, 2.273, 16.969], [4.269, 2.242, 17.091], [3.072, 2.405, 18.664], [0.302, 3.739, 17.262], [7.156, 9.219, 22.363], [1.906, 7.333, 18.398], [8.151, 2.204, 18.666], [4.57, 7.47, 21.259], [1.257, 1.935, 18.1], [2.978, 9.06, 18.62], [4.194, 9.199, 17.01], [6.993, 0.521, 18.944], [5.683, 5.719, 20.974], [3.154, 2.221, 20.777], [0.763, 0.466, 22.789], [3.154, 5.723, 20.777], [7.086, 3.929, 18.747], [8.453, 3.97, 22.738], [8.387, 5.563, 18.647], [1.908, 5.717, 22.364], [6.012, 3.971, 22.788], [0.433, 9.218, 20.976], [6.011, 4.2, 15.333], [7.157, 5.719, 22.364], [1.908, 2.217, 22.364], [1.915, 4.283, 18.357], [7.157, 2.218, 22.364], [0.762, 3.968, 22.792], [3.203, 3.969, 22.732], [9.539, 5.306, 17.035], [4.451, 7.494, 19.064], [8.404, 2.221, 20.78], [5.496, 7.494, 17.06], [9.174, 7.473, 19.035], [3.204, 7.47, 22.735], [9.82, 7.467, 21.264], [4.571, 3.97, 21.26], [6.031, 0.009, 15.364], [9.624, 3.872, 19.148], [6.781, 6.075, 17.547], [3.139, 5.804, 18.659], [0.432, 5.717, 20.977], [1.409, 4.342, 12.633], [4.2, 5.794, 16.914], [6.658, 8.976, 17.694], [0.432, 2.218, 20.979], [0.164, 0.583, 17.042], [4.362, 4.028, 19.096], [4.079, 0.467, 19.026], [0.764, 7.467, 22.789], [1.909, 9.216, 22.363], [9.82, 3.967, 21.265], [3.341, 2.429, 13.466], [8.453, 7.47, 22.739], [8.454, 0.468, 22.737], [6.729, 2.116, 17.078], [5.598, 0.4, 17.441], [4.572, 0.471, 21.261], [1.5, 2.904, 14.021], [5.682, 9.22, 20.973], [1.629, 9.784, 17.38], [8.404, 5.722, 20.779], [0.962, 1.395, 15.386], [7.527, 2.221, 14.588], [4.51, 5.832, 13.722], [0.235, 7.413, 16.177], [9.597, 0.519, 19.087], [9.354, 9.545, 16.947], [1.174, 4.203, 15.527], [3.897, 8.307, 12.678], [2.778, 10.052, 14.604]]}, "structure_after_r2SCAN": {"cell_angstrom": [10.5, 10.5, 28.0], "elements": "Si Si O O Si O Si O O O O O Si O O O Si O O O O Si O O Si O O O O O Si O O O O O O Si O O Si O O O Si O O O O O O Si O Si O O O Si O Si Si O Si Si Si Si Si O Si O Si O O O O Hf O Hf O O Hf O O Hf Hf Hf O Hf Hf O Hf O O O O O O O O Hf Hf O O O Hf Hf O Hf O O O O O Hf O O Hf Hf O O O Hf O O O O O Hf O O O Hf Hf O O O O Hf Hf Hf O O O O Ra Ra Ra O O O O Ra", "tags": "11101100101010010100111100111001100011101110011100100000011110100000011022212222111112112111122221212221221222112112221111211121112221221121212111111111", "positions_angstrom": [[9.292, 7.0, 11.352], [1.277, 5.092, 11.127], [9.355, 7.738, 9.919], [8.092, 8.083, 7.675], [0.271, 2.916, 9.02], [6.53, 8.22, 15.017], [3.524, 4.917, 7.701], [3.116, 3.634, 6.756], [0.635, 9.09, 13.869], [4.098, 6.416, 5.209], [4.314, 3.733, 11.588], [0.769, 2.7, 5.78], [9.758, 9.349, 13.139], [2.774, 8.664, 6.179], [2.64, 6.227, 7.342], [7.537, 1.429, 9.692], [5.498, 5.743, 5.841], [0.654, 4.32, 9.79], [1.29, 6.825, 5.253], [4.812, 10.078, 5.773], [4.366, 0.375, 12.621], [4.079, 4.875, 10.514], [0.166, 6.211, 11.503], [3.383, 1.379, 10.651], [6.309, 0.128, 5.967], [5.06, 5.32, 7.348], [8.616, 9.907, 14.207], [5.071, 9.861, 10.372], [3.557, 4.276, 9.137], [6.863, 2.955, 7.41], [2.055, 2.389, 6.736], [5.07, 1.773, 8.973], [6.576, 9.61, 12.734], [10.346, 6.828, 7.594], [1.585, 2.335, 8.294], [8.13, 5.674, 8.688], [9.796, 10.295, 11.8], [7.23, 2.324, 11.003], [5.957, 2.018, 11.9], [6.619, 6.899, 5.785], [9.959, 1.398, 11.655], [10.354, 1.844, 10.157], [5.538, 5.704, 10.261], [3.594, 10.123, 8.208], [2.75, 7.057, 5.948], [7.902, 6.098, 11.302], [7.241, 3.802, 10.357], [8.509, 2.134, 11.96], [6.418, 1.572, 5.208], [9.166, 7.465, 5.353], [0.283, 1.88, 12.927], [3.431, 10.082, 6.602], [10.021, 4.987, 5.843], [7.791, 7.989, 6.068], [2.642, 0.963, 6.238], [6.151, 4.342, 5.234], [6.517, 0.387, 7.552], [6.996, 9.644, 14.314], [9.076, 7.936, 12.625], [4.202, 0.485, 9.523], [4.247, 1.994, 11.997], [9.66, 3.036, 7.763], [7.156, 5.354, 10.024], [9.029, 7.041, 8.514], [10.364, 6.546, 5.983], [6.956, 3.012, 5.777], [6.589, 1.735, 8.438], [8.534, 3.008, 5.381], [9.867, 3.431, 6.188], [2.771, 5.789, 10.921], [5.081, 9.562, 11.999], [7.341, 9.453, 5.515], [6.473, 7.814, 22.743], [8.866, 9.563, 20.736], [3.666, 0.813, 22.69], [6.158, 4.293, 17.09], [6.144, 2.564, 20.932], [10.282, 0.81, 21.221], [6.473, 0.814, 22.743], [3.616, 9.564, 20.734], [8.788, 9.69, 18.62], [9.832, 2.59, 16.98], [4.746, 2.621, 17.018], [3.577, 2.753, 18.599], [0.766, 4.062, 17.267], [7.617, 9.563, 22.32], [2.443, 7.616, 18.315], [8.59, 2.539, 18.622], [5.031, 7.814, 21.216], [1.765, 2.267, 18.045], [3.466, 9.365, 18.557], [4.632, 9.488, 16.93], [7.44, 0.852, 18.909], [6.144, 6.063, 20.931], [3.615, 2.565, 20.734], [1.224, 0.81, 22.746], [3.615, 6.067, 20.734], [7.569, 4.291, 18.63], [8.914, 4.314, 22.695], [8.873, 5.924, 18.597], [2.369, 6.061, 22.321], [6.473, 4.315, 22.745], [0.894, 9.562, 20.933], [6.699, 4.522, 15.281], [7.618, 6.063, 22.322], [2.368, 2.561, 22.321], [2.451, 4.619, 18.238], [7.618, 2.562, 22.322], [1.223, 4.312, 22.749], [3.664, 4.313, 22.689], [10.052, 5.652, 17.041], [4.955, 7.822, 19.03], [8.865, 2.564, 20.737], [5.98, 7.825, 16.952], [9.656, 7.831, 19.007], [3.665, 7.814, 22.692], [10.281, 7.811, 21.222], [5.032, 4.314, 21.217], [6.441, 0.352, 15.271], [10.087, 4.203, 19.138], [7.332, 6.508, 17.489], [3.691, 6.122, 18.604], [0.893, 6.061, 20.934], [1.406, 4.191, 12.421], [4.764, 6.079, 16.875], [7.089, 9.334, 17.63], [0.893, 2.562, 20.936], [0.619, 0.877, 17.084], [4.86, 4.349, 19.088], [4.557, 0.804, 18.956], [1.225, 7.811, 22.746], [2.37, 9.56, 22.32], [10.281, 4.311, 21.222], [3.441, 2.371, 13.417], [8.914, 7.814, 22.696], [8.914, 0.812, 22.694], [7.204, 2.409, 17.036], [6.061, 0.734, 17.353], [5.033, 0.815, 21.218], [1.658, 2.943, 13.939], [6.143, 9.564, 20.93], [2.042, 10.048, 17.408], [8.865, 6.065, 20.736], [1.282, 1.425, 15.324], [8.286, 2.432, 14.652], [5.7, 6.122, 13.33], [0.646, 7.765, 16.175], [10.042, 0.843, 19.08], [9.741, 9.91, 16.906], [1.4, 4.268, 15.418], [4.38, 8.252, 12.57], [3.058, 10.053, 14.569]]}, "run_times": ["melt and quench of 2 cells with the learned potential PET-MAD, 64 runs (152 atoms): 1,861 to 4,522 s each on 4 vCPUs (AMD EPYC, Intel Xeon).", "r²SCAN relaxation, 128 runs (152 atoms): 225 to 1,373 s each on 16 vCPUs (AMD EPYC, Intel Xeon).", "HSE06 single point, 4 runs (152 atoms): 377 to 443 s each on 16 vCPUs (AMD EPYC)."]}